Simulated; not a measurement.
{"formula": "Sr2SnS4", "space_group": "Ama2", "property": "point defect", "of": {"defect": "Mn on Sn's site"}, "method": {"name": "r²SCAN+rVV10 supercell at one k-point, searched from several starting structures in PBEsol, corrected for its size, and set against HSE06's band edges", "program": "VASP 6.6.1, with our DFT code for the band edges and the permittivity, and pydefect 0.10.1 for the correction", "known_error": "Twenty-nine levels of Ti to Cu, nearly all in tetrahedral semiconductors, were 0.2 eV from measured ones on average, but both in gaps of over 3.5 eV were 0.8 too high; formation energies were 0.5 eV off for Schottky and Frenkel pairs, nearly all in halides, and a like calculation of neutral oxygen vacancies was 0.8 eV off."}, "notes": ["Charges from +3 to −3 were calculated, in a supercell of 56 atoms whose images lie 12.3 Å apart. There, at one mean-value k-point, away from Γ, VASP relaxed 44 defect structures with PBEsol, and then, with r²SCAN+rVV10, the best at each charge that the defect held. A relaxation stops, often at its first step in the second functional, once it is predicted to gain under 4 meV more in the first or 8 meV in the second, and that gain is counted. One that runs out of steps may have up to 50 meV left. The size correction (after Kumagai and Oba) uses a static permittivity of 10.5 to 11.2 by axis.", "The remaining notes are on the crystal's structure and ground state.", "The gap in r²SCAN+rVV10 is typically 20 to 30% too narrow, by our tests."], "caution": "Some of these results are doubtful; see the notes after them.", "values": {"host_band_gap_eV": 3.61, "stable_charges": [1, 0, -1, -2], "further_charges_may_be_stable": true, "transition_levels": [{"charges": "+1/0", "above_valence_band_eV": 1.36, "below_conduction_band_eV": 2.25}, {"charges": "0/-1", "above_valence_band_eV": 1.75, "below_conduction_band_eV": 1.86}, {"charges": "-1/-2", "above_valence_band_eV": 2.1, "below_conduction_band_eV": 1.5}], "formation_energy_with_fermi_level_at_valence_band_top_eV": {"+3": 0.65, "+2": 0.08, "+1": 0.03, "0": 1.39, "-1": 3.13, "-2": 5.24, "-3": 9.29}, "formation_energy_with_fermi_level_in_mid_gap_eV": 1.33, "growth_for_these_energies": {"favours_the_defect": "most", "chemical_potentials_from_elements_at_0_K_eV": {"Mn": -1.92, "Sn": -1.14}, "in_equilibrium_with": ["the phases into which the crystal would decompose, in its place", "solid SrSnS₃ from the Materials Project", "solid MnS from the Materials Project", "solid Sr₂SnS₅ (structure by analogy)"]}, "unpaired_electrons": {"+1": 2, "0": 3, "-1": 4, "-2": 5}, "capture_of_a_carrier": {"charge_before": 0, "captures": "electron", "zero_phonon_line_eV": 1.86, "relaxation_energy_eV": null, "mean_phonon_energy_meV": null, "huang_rhys_factor": null, "classical_barrier_to_nonradiative_capture_eV": null, "emission_peak_if_radiative_eV": null, "emission_width_at_300_K_eV": null}}, "structure": {"cell": {"a": 9.981, "b": 10.312, "c": 7.269}, "sites": [["Sr", "4a", 0, 0, 0], ["Sr", "4b", 0.25, 0.1912, 0.4607], ["Sn", "4b", 0.25, 0.2773, 0.9725], ["S", "4b", 0.25, 0.0701, 0.8145], ["S", "4b", 0.25, 0.4396, 0.7378], ["S", "8c", 0.0546, 0.2742, 0.1646]], "relaxed_in": "r²SCAN+rVV10", "starting_structure": "a measured one from the Crystallography Open Database"}, "ground_state": {"method": "r²SCAN+rVV10", "program": "our DFT code", "energy_above_hull_meV_per_atom": 20, "magnetic_order": "none"}, "notes_on_the_results": {"notes": ["Aligned by the mean electrostatic potential, HSE06's valence-band top lies 0.39 eV below r²SCAN+rVV10's, and its conduction-band bottom 0.17 eV above r²SCAN+rVV10's, whose gap is 3.05 eV with the supercell's settings. These values leave out spin–orbit coupling, which narrows the ground state's gap by 0.02 eV. Unless it is said below, a deep level stays put while those edges move, so its depth changes by that edge's shift.", "At a charge of +1, with two unpaired electrons and 91% of the atoms' spin on one Mn, it has 4 S at 2.09 to 2.12 Å, where Sn had 4 S at 2.39 to 2.43 Å. At a charge of 0, with three unpaired electrons and 93% of the atoms' spin on one Mn, it has 4 S at 2.18 to 2.21 Å, where Sn had 4 S at 2.39 to 2.43 Å. At a charge of −1, with four unpaired electrons and 97% of the atoms' spin on one Mn, it has 4 S at 2.28 to 2.31 Å, where Sn had 4 S at 2.39 to 2.43 Å. At a charge of −2, with five unpaired electrons and 97% of the atoms' spin on one Mn, it has 4 S at 2.39 to 2.46 Å, where Sn had 4 S at 2.39 to 2.43 Å.", "These energies put the crystal 20 meV per atom above its competing phases of other formulas, which is within the functional's error, so it is taken as level with them, which narrows the chemical potentials' range or fixes them.", "At a charge of 0 the defect can capture an electron from the conduction-band bottom, which frees 1.86 eV. The energy that the atoms then give to phonons is too sensitive to the small forces that were left on the initial structure, so it isn't given, and nor is what follows from it. Any error in HSE06's gap passes into these energies. Transitions within Mn's own d or f shells weren't calculated. The electron is taken from its band's edge, though by this method it first traps itself in this crystal, by 0.57 eV, which would lower the zero-phonon line by as much.", "At a charge of −3 at least one starting structure didn't settle, or rearranged the whole cell, and is left out. Where Mn has a partly filled d or f shell, its levels are less sure, since r²SCAN misplaces such a shell. At a charge of +3 a state with two unpaired electrons lay lowest in PBEsol, but had some of its charge in a band. So the one that was kept, with no unpaired electrons, may be an excited state, and that charge more stable than it seems.", "Elemental Mn is taken as antiferromagnetic, body-centred cubic δ-Mn. That came out below α-Mn, the real form at room temperature, in the collinear magnetic orders that we calculated. With the Fermi level less than 0.99 eV below the conduction-band bottom its energy is below zero, so it would form until it had pushed the Fermi level back.", "The size correction reaches 1.7 eV, so the energy at a charge of −3 is less sure. Only the nearest neighbours are listed, so longer bonds may be left out. HSE06 often makes so wide a gap too narrow, by a few tenths of an eV or, in the widest, by over 2 eV, so levels may lie further from one edge or both than is given, and one just inside the true gap may be missed. The edges' error also passes into the formation energies of charged states, and of those with a shallow or localised carrier."]}, "run_times": {"this_property": ["Our DFT code, r²SCAN single point, 2 runs (14 atoms): 14 s (32 k-points) and 26 s (108 k-points) on 4 vCPUs (AMD EPYC).", "Our DFT code, r²SCAN single point with band energies (14 atoms, 32 k-points, bands at 55 k-points): 16 s on 16 vCPUs (AMD EPYC).", "Our DFT code, r²SCAN single point with band energies (14 atoms, 32 k-points, bands at 15 k-points): 21 s on 4 vCPUs (AMD EPYC).", "Our DFT code, HSE06 single point with band energies (14 atoms, 18 k-points, bands at 2 k-points): 54 s on 16 vCPUs (AMD EPYC).", "Our DFT code, r²SCAN single point with band energies (14 atoms, 63 k-points, bands at 4 k-points): 15 s on 4 vCPUs (AMD EPYC).", "Our DFT code, r²SCAN DFPT Γ-point phonons, permittivity and Born charges with their ground state (14 atoms, 32 k-points, further k-points of its own for the field's response): 35 s on 16 vCPUs (AMD EPYC).", "pydefect, finite-size charge corrections, 48 runs: 2 to 3 s each on 4 vCPUs, summing to 1.7 min.", "Its runs, timed or not, include those on the perfect crystal, and any on an element, but not those behind its hull of competing phases."]}}